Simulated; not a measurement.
{"formula": "Nb2AsS10", "space_group": "P2_12_12", "property": "one free layer's structure and bands, and the energy to peel it off the crystal", "method": {"name": "r²SCAN+rVV10, with HSE06 for the gap that is marked so", "program": "dft", "known_error": "In our tests its exfoliation energies lay within the wide scatter of measurements for three crystals and 35% under the one measurement for a fourth, the gaps of 11 monolayers were on average a fifth narrower than tunnelling spectra give on a substrate (which itself narrows them), and the ionisation energies of three dichalcogenides were within 0.15 eV of the usual values on a substrate, so that with the narrow gaps their affinities came out 0.4 to 0.6 eV too large, while wide-gap BN's ionisation energy was 1.5 eV too small. Those tests were all without HSE06."}, "notes": ["X lies along the layer's a, and Y along its b.", "The layer's values leave out spin–orbit coupling.", "The shortest contact between the crystal's layers is S–S.", "The layer was relaxed with about 14 Å of vacuum between its images, keeping its symmetry, and wasn't tested for distortions or unstable vibrations. Its cell is converged to about 0.3% by its stress, with any steps made between relaxations in fixed cells.", "The space group and the ground state are the bulk crystal's, as are the sizes of the errors in the later notes, though their warnings about the method hold for the layer too.", "The remaining notes are on the crystal's structure and ground state.", "The gap in r²SCAN+rVV10 is typically 20 to 30% too narrow, by our tests."], "caution": "Some of these results are doubtful; see the notes after them.", "structure": {"free_layer": {"layer_group_in_its_standard_setting": "p2_12_12", "cell": {"a": 12.904, "b": 13.834, "gamma": 90.0}, "columns": ["element", "x", "y", "height_Å"], "atoms": [["Nb", 0.2816, 0.7497, -0.565], ["Nb", 0.7184, 0.2503, -0.565], ["Nb", 0.425, 0.2533, -0.468], ["Nb", 0.575, 0.7467, -0.468], ["Nb", 0.075, 0.7533, 0.468], ["Nb", 0.925, 0.2467, 0.468], ["Nb", 0.2184, 0.2497, 0.565], ["Nb", 0.7816, 0.7503, 0.565], ["As", 0.4344, 0.8454, -2.89], ["As", 0.5656, 0.1546, -2.89], ["As", 0.0656, 0.3454, 2.89], ["As", 0.9344, 0.6546, 2.89], ["S", 0.4268, 0.974, -4.313], ["S", 0.5732, 0.026, -4.313], ["S", 0.2915, 0.7694, -3.154], ["S", 0.7085, 0.2306, -3.154], ["S", 0.4227, 0.2319, -3.055], ["S", 0.5773, 0.7681, -3.055], ["S", 0.1357, 0.6427, -1.346], ["S", 0.8643, 0.3573, -1.346], ["S", 0.2815, 0.3638, -1.192], ["S", 0.7185, 0.6362, -1.192], ["S", 0.0752, 0.1845, -0.977], ["S", 0.9248, 0.8155, -0.977], ["S", 0.4278, 0.6221, -0.871], ["S", 0.5722, 0.3779, -0.871], ["S", 0.4304, 0.8806, -0.76], ["S", 0.5696, 0.1194, -0.76], ["S", 0.1629, 0.8927, -0.66], ["S", 0.8371, 0.1073, -0.66], ["S", 0.3087, 0.11, -0.495], ["S", 0.6913, 0.89, -0.495], ["S", 0.1913, 0.61, 0.495], ["S", 0.8087, 0.39, 0.495], ["S", 0.3371, 0.3927, 0.66], ["S", 0.6629, 0.6073, 0.66], ["S", 0.0696, 0.3806, 0.76], ["S", 0.9304, 0.6194, 0.76], ["S", 0.0722, 0.1221, 0.871], ["S", 0.9278, 0.8779, 0.871], ["S", 0.4248, 0.6845, 0.977], ["S", 0.5752, 0.3155, 0.977], ["S", 0.2185, 0.8638, 1.192], ["S", 0.7815, 0.1362, 1.192], ["S", 0.3643, 0.1427, 1.346], ["S", 0.6357, 0.8573, 1.346], ["S", 0.0773, 0.7319, 3.055], ["S", 0.9227, 0.2681, 3.055], ["S", 0.2085, 0.2694, 3.154], ["S", 0.7915, 0.7306, 3.154], ["S", 0.0732, 0.474, 4.313], ["S", 0.9268, 0.526, 4.313]], "relaxed_in": "r²SCAN+rVV10"}, "bulk_crystal": {"cell": {"a": 13.065, "b": 14.079, "c": 7.203}, "sites": [["Nb", "4c", 0.0834, 0.2458, 0.434], ["Nb", "4c", 0.2092, 0.7484, 0.4346], ["As", "4c", 0.0598, 0.6549, 0.1092], ["S", "4c", 0.0604, 0.6205, 0.4045], ["S", "4c", 0.0655, 0.874, 0.3892], ["S", "4c", 0.0639, 0.8114, 0.6451], ["S", "4c", 0.0716, 0.5283, 0.9149], ["S", "4c", 0.0777, 0.2647, 0.0735], ["S", "4c", 0.1516, 0.3566, 0.6719], ["S", "4c", 0.1713, 0.11, 0.5917], ["S", "4c", 0.2001, 0.7311, 0.0725], ["S", "4c", 0.2013, 0.3842, 0.41], ["S", "4c", 0.222, 0.1346, 0.3292]], "relaxed_in": "r²SCAN+rVV10", "starting_structure": "a guess, made by putting other elements into another crystal's structure, and relaxing or resizing it with learned potentials"}}, "values": {"exfoliation_energy_meV_per_Å2": 13.3, "exfoliation_energy_meV_per_atom": 47, "layer_band_gap_eV": 1.45, "layer_gap_is_direct": null, "layer_least_direct_gap_eV": 1.49, "layer_least_direct_gap_at": "a point 0.6 of the way from Γ to X", "layer_band_gap_hse06_eV": 2.12, "layer_ionisation_energy_eV": 5.31, "layer_electron_affinity_eV": 3.86, "layer_magnetic_order": "none", "layer_thickness_between_outermost_nuclei_Å": 8.63, "layer_strain_when_freed_percent": {"least": -1.7, "greatest": -1.2}, "layer_spacing_in_the_crystal_Å": 7.2, "shortest_contact_between_layers_Å": 3.12}, "ground_state": {"method": "r²SCAN+rVV10", "program": "dft", "energy_above_hull_meV_per_atom": 37, "magnetic_order": "none"}, "notes_on_the_results": {"notes": ["The crystal's layers may have a better stacking, from which peeling would take more, but the search for it didn't settle.", "The layer's gap comes out indirect, with its valence top at X and its conduction bottom at Γ, but by under 0.1 eV, too little for the method to settle.", "In HSE06, by the DFT code, at the same positions and without spin–orbit coupling, the layer's gap is 2.12 eV, direct or nearly so. The crystal's gap in HSE06 is 1.81 eV."]}, "run_times": {"this_property": ["r²SCAN+rVV10 single point, 12 runs (52 atoms): from 15 s (16 k-points) to 29 s (4 k-points, cell with vacuum) on 16 vCPUs, summing to 4.5 min.", "r²SCAN+rVV10 relaxation in a fixed cell, 4 runs (52 atoms, 4 k-points, cell with vacuum): from 39 s to 57 s (both of those: 8 steps) on 16 vCPUs (AMD EPYC), summing to 3.2 min.", "r²SCAN+rVV10 single point with band energies, 2 runs (52 atoms, 4 k-points, cell with vacuum): 1.7 min (bands at 30 k-points) and 1.7 min (bands at 32 k-points) on 16 vCPUs (AMD EPYC).", "HSE06 single point with band energies, 2 runs (52 atoms): 31 s (4 k-points, bands at 1 k-point) and 72 s (2 k-points, bands at 2 k-points, cell with vacuum) on 32 vCPUs (AMD EPYC).", "Together these used 3.9 vCPU-hours."]}}